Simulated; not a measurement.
{"formula": "KLaO2", "space_group": "R-3m", "property": "Seebeck coefficient against doping and temperature", "of": {"carriers": "holes"}, "method": {"name": "Boltzmann equation at a constant relaxation time, on r²SCAN's bands with spin–orbit coupling", "program": "The DFT code and BoltzTraP2 26.3.1", "known_error": "In our only tests with gaps over 1 eV in r²SCAN, on three oxides and TiCoSb, whose gaps reach 2.2 eV, it fell short of all 14 measured coefficients, typically by a third."}, "notes": ["BoltzTraP2 interpolated the bands from 142 k-points that symmetry leaves distinct, and misses further points near the edges by about 1 meV.", "Each mass is that of one parabolic band with as many holes and the same conductivity or Seebeck coefficient.", "The values without an axis are for grains of all orientations side by side.", "While one sign of carrier conducts, the coefficient depends on how the relaxation time changes with energy, and not on its length. The second set of values has scattering in proportion to the density of states, which in doped crystals missed measurements by more, nearly always falling short, and sometimes had the wrong sign.", "Doping only moves the Fermi level in the static crystal's bands, which is crude at 10²¹ per cm³. Phonon drag and polarons are left out, and whether the crystal can be so doped or so heated isn't calculated.", "The remaining notes are on the crystal's structure and ground state.", "The gap in r²SCAN is typically 20 to 30% too narrow, by our tests."], "caution": "Some of these results are doubtful; see the notes after them.", "values": {"net_doping_per_cm3": [1e+18, 1e+19, 1e+20, 1e+21], "seebeck_coefficient_microvolt_per_K": {"300 K": [709, 512, 319, 158], "600 K": [822, 624, 426, 235], "900 K": [876, 677, 479, 284]}, "seebeck_coefficient_with_scattering_by_density_of_states_microvolt_per_K": {"300 K": [610, 412, 219, 53], "600 K": [731, 533, 336, 149], "900 K": [802, 603, 406, 213]}, "seebeck_coefficient_by_axis_microvolt_per_K": {"a": {"300 K": [711, 513, 320, 159], "600 K": [824, 626, 428, 237], "900 K": [878, 680, 481, 286]}, "c": {"300 K": [699, 501, 309, 147], "600 K": [808, 609, 412, 220], "900 K": [858, 660, 462, 266]}}, "conductivity_over_relaxation_time_1e18_per_ohm_m_s": {"300 K": [0.012, 0.12, 1.1, 9.1], "600 K": [0.0065, 0.065, 0.64, 5.9], "900 K": [0.0046, 0.046, 0.46, 4.3]}, "conductivity_over_relaxation_time_by_axis_1e18_per_ohm_m_s": {"a": {"300 K": [0.015, 0.15, 1.5, 12], "600 K": [0.0087, 0.087, 0.86, 7.9], "900 K": [0.0062, 0.062, 0.61, 5.8]}, "c": {"300 K": [0.0043, 0.043, 0.41, 3.2], "600 K": [0.0022, 0.022, 0.22, 1.9], "900 K": [0.0014, 0.014, 0.14, 1.3]}}, "fermi_level_below_the_valence_band_top_eV": {"300 K": [-0.15, -0.09, -0.02, 0.05], "600 K": [-0.37, -0.26, -0.14, -0.01], "900 K": [-0.63, -0.45, -0.27, -0.09]}, "conductivity_mass_in_electron_masses": {"300 K": [2.4, 2.4, 2.5, 3.1], "600 K": [4.3, 4.3, 4.4, 4.8], "900 K": [6.2, 6.2, 6.2, 6.5]}, "seebeck_mass_in_electron_masses": {"300 K": [5.3, 5.3, 5.5, 6.6], "600 K": [6.4, 6.4, 6.4, 6.5], "900 K": [6.4, 6.4, 6.4, 6.4]}, "highest_power_factor_over_relaxation_time_1e10_W_per_m_K2_s": {"300 K": 23, "600 K": 33, "900 K": 35}, "doping_at_that_power_factor_per_cm3": {"300 K": 1e+21, "600 K": 1e+21, "900 K": 1e+21}, "seebeck_coefficient_at_that_power_factor_microvolt_per_K": {"300 K": 158, "600 K": 235, "900 K": 284}, "gap_of_these_bands_eV": 4.16}, "structure": {"cell": {"a": 3.717, "c": 18.651}, "sites": [["K", "3a", 0, 0, 0], ["La", "3b", 0, 0, 0.5], ["O", "6c", 0, 0, 0.2311]], "relaxed_in": "r²SCAN", "starting_structure": "a measured one from the Crystallography Open Database"}, "ground_state": {"method": "r²SCAN", "program": "dft", "energy_above_hull_meV_per_atom": 0, "magnetic_order": "none"}, "notes_on_the_results": {"notes": ["The bands have a gap of 4.16 eV, against a gap of 4.24 eV without spin–orbit coupling. r²SCAN puts empty f bands too low and filled ones too high, so these results would be unreliable if the narrow f bands of La lay near a band edge, which this calculation doesn't tell.", "Within 0.3 eV of their top, the valence bands have maxima at the zone-boundary point k = (0, 0.5, 1) (3 valleys), at a point near k = (0.31, 0.31, 0) (2 valleys, 0.08 eV lower), at the zone-boundary point k = (0, 0.5, 1) (3 valleys, 0.16 eV lower) and at Γ (one valley, 0.28 eV lower). Here k is in the reciprocal axes of the conventional cell. Valleys with a barrier of under 15 meV between them count as one.", "The highest power factor is sought among the dopings of 10¹⁷ to 10²¹ per cm³ that give the coefficient the carriers' own sign, and leave the Fermi level within 0.5 eV of the gap. At 300, 600 and 900 K it is still rising at one of those limits."]}, "run_times": {"this_property": ["r²SCAN+SOC single point with band energies, 3 runs (4 atoms, 108 k-points): from 7 s (bands at 26 k-points) to 15 s (bands at 58 k-points) on 4 vCPUs (Intel Xeon), summing to 31 s.", "BoltzTraP2, band interpolation and Boltzmann transport (4 atoms, 7 bands, 142 irreducible k-points): 8 s on 4 vCPUs (AMD EPYC).", "BoltzTraP2, band interpolation and search for valleys (4 atoms, 7 bands, 142 irreducible k-points): 4 s on 4 vCPUs (AMD EPYC).", "Together these used 2.9 vCPU-minutes."]}}